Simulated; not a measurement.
{"formula": "La6Co2Al", "space_group": "Immm", "property": "electric field gradients and quadrupole couplings", "method": {"name": "r²SCAN", "program": "dft", "known_error": "In our tests on 74 crystals, 83 quadrupole couplings of various elements lay typically 10% from the measured ones, and within 25% four times in five, though small ones can be far off."}, "notes": ["The gradients are for atoms at rest. Vzz is the tensor's principal value of largest size. A coupling is the size of eQVzz/h, for the isotope's tabulated quadrupole moment Q (Stone, IAEA, INDC(NDS)-0833, 2021). A site's number counts its element's sites in the structure's order.", "The remaining notes are on the crystal's structure and ground state.", "r²SCAN puts the magnetic metals Cr, Fe and Co too low in energy beside many of their compounds, so one that has been made can seem unstable, most of all where that element is among its competing phases."], "values": {"sites": {"La1": {"Vzz_1e21_V_per_m2": -12.0, "asymmetry": 0.23, "isotope": "139La", "quadrupole_coupling_size_MHz": 59.7, "highest_NQR_line_MHz": 12.7}, "La2": {"Vzz_1e21_V_per_m2": 3.97, "asymmetry": 0.77, "isotope": "139La", "quadrupole_coupling_size_MHz": 19.8, "highest_NQR_line_MHz": 3.97}, "La3": {"Vzz_1e21_V_per_m2": -5.72, "asymmetry": 0.56, "isotope": "139La", "quadrupole_coupling_size_MHz": 28.5, "highest_NQR_line_MHz": 5.91}, "Co1": {"Vzz_1e21_V_per_m2": 12.7, "asymmetry": 0.43, "isotope": "59Co", "quadrupole_coupling_size_MHz": 129, "highest_NQR_line_MHz": 27.1}, "Co2": {"Vzz_1e21_V_per_m2": -6.62, "asymmetry": 0.21, "isotope": "59Co", "quadrupole_coupling_size_MHz": 67.2, "highest_NQR_line_MHz": 14.3}, "Al1": {"Vzz_1e21_V_per_m2": -1.01, "asymmetry": 0.44, "Vzz_axis": "along c", "isotope": "27Al", "quadrupole_coupling_size_MHz": 3.57, "highest_NQR_line_MHz": 1.03}, "Al2": {"Vzz_1e21_V_per_m2": -2.09, "asymmetry": 0.51, "Vzz_axis": "along b (towards a neighbouring Co)", "isotope": "27Al", "quadrupole_coupling_size_MHz": 7.41, "highest_NQR_line_MHz": 2.12}}}, "structure": {"cell": {"a": 9.344, "b": 10.309, "c": 10.584}, "sites": [["La", "8l", 0, 0.3026, 0.225], ["La", "8m", 0.186, 0, 0.168], ["La", "8n", 0.2994, 0.3294, 0], ["Co", "4g", 0, 0.2393, 0], ["Co", "4i", 0, 0, 0.3462], ["Al", "2b", 0, 0.5, 0.5], ["Al", "2d", 0.5, 0, 0.5]], "relaxed_in": "r²SCAN", "starting_structure": "a calculated one from the Alexandria database"}, "ground_state": {"method": "r²SCAN", "program": "dft", "energy_above_hull_meV_per_atom": 28, "magnetic_order": "none"}, "notes_on_the_results": {"notes": ["By Löwdin's projections, Al1's p orbital along the axis of Vzz holds 0.83 electrons, and the two across it 0.78 each on average; Al2's p orbital along the axis of Vzz holds 0.76 electrons, and the two across it 0.73 each on average. These counts move charge from anions to cations, so they compare only between sites with like neighbours, and to about 0.03 electron. In our tests an imbalance of under 0.2 electron followed the gradient poorly.", "At La1, La2, La3, Co1 and Co2, a coarser mesh of k-points may change the gradient by up to a quarter, or by 0.04 × 10²¹ V/m² where it is small."]}, "run_times": {"this_property": ["r²SCAN single point with electric field gradients, 2 runs (18 atoms): 23 s (192 k-points) and 46 s (384 k-points) on 16 vCPUs (AMD EPYC).", "r²SCAN single point (18 atoms, 192 k-points): 36 s on 16 vCPUs (AMD EPYC).", "Together these used 28 vCPU-minutes."]}}